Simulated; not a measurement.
{"formula": "AgMgF3", "space_group": "R-3", "property": "band gap", "method": {"name": "HSE06, without phonons or spin–orbit coupling, but for the values that name the coupling", "program": "our DFT code", "known_error": "In our tests on 80 compounds of Cu or Ag, HSE06 missed the measured gap by 0.35 eV on average, and was usually too narrow."}, "values": {"band_gap_eV": 3.99, "gap_type": "direct", "valence_top_at": "Γ", "conduction_bottom_at": "Γ", "least_direct_gap_eV": 3.99, "band_gap_with_spin_orbit_eV": 3.91}, "structure": {"cell": {"a": 5.293, "c": 16.491}, "sites": [["Ag", "6c", 0, 0, 0.1443], ["Mg", "6c", 0, 0, 0.339], ["F", "18f", 0.0095, 0.3874, 0.9329]], "relaxed_in": "r²SCAN", "starting_structure": "a calculated one from the Alexandria database"}, "ground_state": {"method": "r²SCAN", "program": "our DFT code", "energy_above_hull_meV_per_atom": 46, "band_gap_eV": 2.47, "magnetic_order": "none"}, "repeats": [{"of": "relaxation and ground state", "report": ["VASP relaxed AgMgF₃ again in r²SCAN, from our DFT code's structure but with its own starting spins, with VASP's own PAW files and energies of the elements. Our DFT code's values are in brackets.", "It has space group R-3, with a = 5.277 Å (5.293 Å), c = 16.518 Å (16.491 Å), and no atom shifted by more than 0.005 Å within the cell.", "Formation energy: −2.750 eV per atom (−2.729).", "Volume: 13.28 Å³ per atom (13.33).", "Gap in HSE06: 3.99 eV (3.99).", "Gap in r²SCAN: 2.47 eV (2.47).", "For the gap, VASP ran HSE06 on a coarse k-mesh. Its gap is corrected by the change in our DFT code's from that mesh to the ground state's, which is under 0.01 eV."], "run_times": {"this_calculation": ["The learned potential PET-OMat, finite-difference Hessian to precondition DFT's relaxation (10 atoms): 15 s on 4 vCPUs (AMD EPYC).", "Our DFT code, HSE06 single point with band energies (10 atoms, 25 k-points, bands at 1 k-point): 7 s on 16 vCPUs (AMD EPYC)."]}}, {"of": "a study of the band edges with spin–orbit coupling", "report": ["VASP calculated the crystal again in r²SCAN with spin–orbit coupling, self-consistently and with no atom moved. VASP's levels were taken at the k-points of our DFT code's edges. The bands without the coupling are our DFT code's.", "Band gap with the coupling: 2.39 eV, direct, at Γ.", "Without the coupling, neither edge is a threefold level that lies clear of the other bands, so no split-off energy is given.", "The crystal has an inversion, which with time reversal keeps every level twofold, so no band's spins are split."]}], "notes_on_the_results": {"notes": ["The gap with spin–orbit coupling is HSE06's, less the 0.08 eV that the coupling takes from the gap in r²SCAN on this structure.", "The remaining notes are on the crystal's structure and ground state.", "The crystal lies 46 meV per atom above another structure of this formula, one from the Materials Project in space group R-3c."]}, "run_times": {"this_property": ["Our DFT code, HSE06 single point with band energies (10 atoms, 81 k-points, bands at 3 k-points): 19 s on 16 vCPUs (AMD EPYC).", "Our DFT code, r²SCAN+SOC single point with band energies (10 atoms, 81 k-points, with a search for the band edges over many further k-points): 9 s on 16 vCPUs (AMD EPYC).", "Together these used 7.5 vCPU-minutes.", "Of these, the runs added for a study of the band edges with spin–orbit coupling (methods run: r²SCAN+SOC) used 2.4 vCPU-minutes.", "A calculation may also rest on runs that weren't added for it."]}}